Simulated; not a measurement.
{"formula": "Cs2CoCrS4", "space_group": "Fddd", "property": "electric field gradients and quadrupole couplings", "method": {"name": "r²SCAN+rVV10", "program": "dft", "known_error": "In our tests on 74 crystals, none a known magnet or with a U, 83 quadrupole couplings lay typically 10% from the measured ones, but small ones can be far off, and in four salts with nearly degenerate d orbitals Fe's Mössbauer splittings were mostly 1.6 to 3 times too large."}, "notes": ["The gradients are for atoms at rest. Vzz is the tensor's principal value of largest size. A coupling is the size of eQVzz/h, for the isotope's tabulated quadrupole moment Q (Stone, IAEA, INDC(NDS)-0833, 2021).", "The gradients are those of the magnetic state, whose order, uneven filling of the orbitals or slight distortion can give a site a gradient or an asymmetry that the structure's symmetry forbids. Where it makes a site's atoms differ, the largest is given. An NQR line leaves out the hyperfine field of that order, which would split it.", "The remaining notes are on the crystal's structure and ground state.", "r²SCAN's large moments can open a gap in a chalcogenide or pnictide of Fe, Co or Ni that is really a metal, as FeSe is, though a real gap may also be over twice as wide.", "r²SCAN+rVV10 can choose the wrong magnetic order, or give one to a crystal that really has none."], "caution": "The crystal's structure or ground state is in some doubt; see the notes after the results.", "values": {"sites": {"Cs": {"Vzz_1e21_V_per_m2": -2.22, "asymmetry": 0.75, "isotope": "133Cs", "quadrupole_coupling_size_MHz": 0.184, "highest_NQR_line_MHz": 0.037}, "Co": {"Vzz_1e21_V_per_m2": 7.08, "asymmetry": 0.79, "Vzz_axis": "along c", "isotope": "59Co", "quadrupole_coupling_size_MHz": 71.9, "highest_NQR_line_MHz": 14.4}, "Cr": {"Vzz_1e21_V_per_m2": 1.9, "asymmetry": 0.79, "isotope": "53Cr", "quadrupole_coupling_size_MHz": 6.87, "highest_NQR_line_MHz": 3.77}, "S": {"Vzz_1e21_V_per_m2": -4.32, "asymmetry": 0.26, "isotope": "33S", "quadrupole_coupling_size_MHz": 7.25, "highest_NQR_line_MHz": 3.67}}}, "structure": {"origin_choice": 2, "cell": {"a": 5.398, "b": 13.775, "c": 24.347}, "sites": [["Cs", "16g", 0.125, 0.125, 0.4479], ["Co", "8a", 0.125, 0.125, 0.125], ["Cr", "8b", 0.125, 0.125, 0.625], ["S", "32h", 0.1171, 0.287, 0.9263]], "relaxed_in": "r²SCAN+rVV10", "starting_structure": "a calculated one from the Alexandria database"}, "ground_state": {"method": "r²SCAN+rVV10", "program": "dft", "energy_above_hull_meV_per_atom": 0, "magnetic_order": "ferrimagnetic", "kind_of_order_is_decided_in_this_method": false}, "notes_on_the_results": {"notes": ["By Löwdin's projections, Co's d orbitals hold 7.55 electrons, and dxy + dx²−y² − (dxz + dyz)/2 − dz² is +0.21, with z along the axis of Vzz. These counts move charge from anions to cations, so they compare only between sites with like neighbours, and to about 0.03 electron. A positive imbalance makes Vzz more positive, but uneven p orbitals, which aren't counted, often outweigh it.", "The remaining notes are on the crystal's structure and ground state.", "The magnetic order is undecided, since the lowest states are too close to rank with confidence."]}, "run_times": {"this_property": ["r²SCAN+rVV10 single point with electric field gradients (16 atoms, 120 k-points, spin-polarised): 75 s on 16 vCPUs (Intel Xeon).", "r²SCAN+rVV10 single point (16 atoms, 120 k-points, spin-polarised): 1.8 min on 16 vCPUs (Intel Xeon).", "Together these used 49 vCPU-minutes."]}}